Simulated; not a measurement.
{"formula": "Ba2NdIrO6", "space_group": "Fm-3m", "property": "plasma frequency and Fermi velocity", "method": {"name": "r²SCAN", "program": "Our DFT code and BoltzTraP2 26.3.1", "known_error": "In our tests on 28 metals, its plasma frequencies missed the measured ones by 13% in the median and were mostly too high, most of all in the magnets Fe and FeSn, at 1.7 and 2.6 times the measured."}, "notes": ["BoltzTraP2 interpolated the bands from 752 irreducible k-points. The sums over the Fermi surface are at 300 K, without spin–orbit coupling. The plasma frequency is Drude's, unscreened. All electrons are taken to have one mean free path λ, which isn't calculated. Correlations that make electrons heavier are left out.", "These are the figures of the magnetic order that is given, and can change much with that order.", "The remaining notes are on the crystal's structure and ground state.", "Nd is calculated as trivalent, with its 4f electrons held in the core, so their moment and levels are left out. Its PAW file is pslibrary's, regenerated with an added f projector that was set by agreement with VASP.", "Without a U, r²SCAN can turn an insulating oxide or halide with moments into a metal.", "The ground state's values with spin–orbit coupling are our DFT code's without it, plus the changes that VASP finds in r²SCAN, since our DFT code can't add it with our PAW files that hold 4f electrons in the core.", "The magnetic orders were compared without spin–orbit coupling, which is strong on Ir, and can change which is lowest.", "r²SCAN can give a metal moments that are too large, or that the real one lacks, and can choose the wrong order."], "caution": "The crystal's structure or ground state is in some doubt; see the notes after the results.", "values": {"plasma_frequency_eV": 1.88, "rms_fermi_velocity_1e5_m_per_s": 2.63, "resistivity_times_mean_free_path_1e-16_ohm_m2": 38.5, "spin_polarisation_of_current_percent": -100}, "structure": {"cell": {"a": 8.52}, "sites": [["Ba", "8c", 0.25, 0.25, 0.25], ["Nd", "4a", 0, 0, 0], ["Ir", "4b", 0.5, 0.5, 0.5], ["O", "24e", 0.2701, 0, 0]], "relaxed_in": "r²SCAN", "starting_structure": "a calculated one from the Materials Project"}, "ground_state": {"method": "r²SCAN", "program": "our DFT code", "energy_above_hull_meV_per_atom": 0, "magnetic_order_without_4f_moments": "ferromagnetic"}, "notes_on_the_results": {"notes": ["The mean plasma frequency is 0.00 eV for the majority spin and 1.88 eV for the minority spin, which add in squares. In these sums the two spins have 0.00 and 0.30 states per eV and atom. With one relaxation time, the current's spin polarisation is 100%, in favour of the minority spin.", "The remaining notes are on the crystal's structure and ground state.", "The Ir ions lie on a symmetry axis and, by a rough count from the net moment, may have their d level partly filled. Uniform strains that split it led to no clearly lower state, but no run started from a Jahn–Teller distortion that alternates from ion to ion. So r²SCAN could have missed a gap that needs such a distortion, or an order of the orbitals or charges.", "By the formula's charges, its Ir has four 5d electrons, and in an octahedron spin–orbit coupling usually leaves such an ion with no moment (J = 0). So the real crystal may well have no moments on Ir, and no order of them. In our tests K₂OsBr₆ and Ba₂YIrO₆ kept their moments even with the coupling, though both are really non-magnetic (Warzanowski et al., doi:10.1103/PhysRevB.108.125120, 2023; and Hammerath et al., arXiv:1707.06027, 2017)."]}, "run_times": {"this_property": ["Our DFT code, r²SCAN single point with band energies (10 atoms, 8×8×8 k-mesh, bands at 29 k-points, spin-polarised): 16 s on 4 vCPUs (AMD EPYC).", "Our DFT code, r²SCAN single point with band energies, 8 runs (10 atoms, 8×8×8 k-mesh, spin-polarised): from 8 s (bands at 56 k-points) to 25 s (bands at 320 k-points) on 16 vCPUs (AMD EPYC), summing to 2.6 min.", "BoltzTraP2, band interpolation and Boltzmann transport, 5 runs (10 atoms, 3 bands): from 4 s (29 irreducible k-points) to 14 s (752 irreducible k-points) on 4 vCPUs (AMD EPYC), summing to 33 s.", "Together these used 45 vCPU-minutes."]}}